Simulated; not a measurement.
{"step": "AlCpCl* → Al(Cp)* + Cl*", "abbreviations": {"Cp": "cyclopentadienyl, C5H5"}, "face": "Ni₂Al₃(10-11)", "about": "Part of a network of reactions for the thermal atomic layer deposition of Ni2Al3 on itself. The slab was cut from the crystal at rev-vdW-DF2's lattice (a = 4.023, c = 4.895 Å), and is 8.5 Å thick, with its lowest 56% of atoms held and Al outermost. In rev-vdW-DF2 it had the lowest surface energy of 27 endings of 9 low-index faces that aren't polar, each in its smallest cell, at chemical potentials midway between those of the film's equilibria with its two neighbouring solids. In rev-vdW-DF2's tests of this slab with Cl, CO and an adatom, a finer k-mesh than the energies' moved an energy of adsorption by up to 0.01 eV (0.9%), a wider cell (where the site was the same) by 0.01 eV (0.9%), and more held layers by 0.04 eV (2.9%), where the percentages are of those energies' mean size.", "method": "Plane-wave PAW DFT in our DFT code. rev-vdW-DF2 made the structures and vibrations, from starts that learned potentials proposed, and r²SCAN+rVV10, optB88-vdW and RPBE are single points on those structures. optB88-vdW is close kin to rev-vdW-DF2, so their agreement shows little, and RPBE has no dispersion, so it binds large fragments too weakly. A star marks what is adsorbed. Each fragment is alone in its cell on a clean face, where a film that grows is crowded and rough. Energies are electronic, with no zero-point energy unless they say so. The slab is Al60Ni30, with its lowest 50 atoms held, in a cell of 1.21 nm² by 27.5 Å, with a dipole correction. Its k-mesh is 2×2 shifted for structures and 3×3 for energies, which are extrapolated from a Gaussian smearing of 0.2 eV. Each energy had a search for lower electronic states. rev-vdW-DF2's also tested for a magnet, and the other methods have spin only where it found one. Wavenumbers are with the slab held still, so by the reduced mass the stretch of a bond to one of its atoms is too low, by up to about half where that atom is much the lighter. Reactants and products are each at their lowest found, and apart, from runs that aren't among those timed here. Atoms count as bonded within 1.22 times the sum of their covalent radii plus 0.1 Å, and hollows of different stacking aren't told apart.", "search": "The learned potential PET-MAD began 18 scans and 40 guesses with the bonds half made, and refined the lowest, which it also tried at 24 other places. Another learned potential climbed from 32 copies of the lowest tops. DFT tried 3 of the lowest paths, and a lower one may exist. Moves between sites and conformers are taken to be faster than the step. One calculator jumped between all these structures, which is the likely cause of any warning on its trajectory's energy.", "known_errors": ["Against 15 barriers of small molecules on Ru, Rh, Ir and NiAl, derived from measurements (three are those of functionals that match molecular beams, one of them RPBE), the mean absolute error was 0.41 eV (46% of the mean size) in rev-vdW-DF2, 0.50 (55%) in r²SCAN+rVV10, 0.35 (39%) in optB88-vdW and 0.16 (18%) in RPBE. On average rev-vdW-DF2 put the 7 from the gas 0.56 eV (77%) too low, the 5 splittings on the surface 0.29 eV (31%) too low and the 3 recombinations 0.28 eV (22%) too high. In rev-vdW-DF2, 29 differences between them of over 0.2 eV (0.87 on average) were 58% off, and 86% had the right sign. So rev-vdW-DF2 missed our pass mark (0.2 eV and 25%, with differences under 50% off and 85% right in sign). RPBE met it. Trends between faces are barely tested. No measured case had a halogen, a precursor or a large ligand, or was on Mo or a silicide.", "In all 26 whole reactions that were checked against tabulated enthalpies (of metal halides, carbonyls and RuO₄), all four methods put the way from the gaseous precursor to the film too far uphill, by a mean 1.6 to 1.9 eV a molecule (47% to 57% of the mean size). Their spread doesn't show this error, and how it's shared among the steps is unknown.", "A random 162 steps were searched again on PET-MAD alone, about three times as hard and from another seed. In rev-vdW-DF2 its top was over 0.1 eV lower (about 14% of a typical barrier) in 24, and that much higher in 11. Only 10 of the lower ones were converged saddles that lead to the products, and those were at most 0.5 eV lower.", "As a test of the program alone, VASP made r²SCAN+rVV10 single points on the same structures for 1099 steps of smaller fragments without spin. Its barriers differed from our DFT code's by a mean 0.004 eV (0.6% of their mean size), and by at most 0.03."], "outcome": "The top is a saddle that was converged on DFT's forces, with a negative curvature along its mode. DFT relaxations from its two sides gave the structures before and after it. Those could stop at 0.05 eV/Å, so either may be a shelf and no true minimum. The saddle's mode hardly changes the reacting Al–Cl distance, so it's mainly another motion, such as a turn, a slide or an approach to the slab.", "top_above_the_reactants_eV": {"rev-vdW-DF2": 0.18, "r²SCAN+rVV10": 0.21, "optB88-vdW": 0.19, "RPBE": -0.18, "range": "0.39 eV, 205% of their mean size (0.03 eV without RPBE)"}, "reaction_energy_eV": {"rev-vdW-DF2": -0.18, "r²SCAN+rVV10": -0.19, "optB88-vdW": -0.14, "RPBE": -0.77, "range": "0.63 eV, 197% of their mean size (0.05 eV without RPBE)", "signs": "agree"}, "rates": {"about": "By transition-state theory, at kT/h over the highest in free energy of the top and the two sides, with no tunnelling, diffusion or count of equivalent paths. Where two fragments meet, a constant is per site, and is to be multiplied by both coverages. The adsorbate's atoms vibrate harmonically on a rigid slab, with imaginary modes and those under 50 cm⁻¹ raised to that, which understates the entropy of what is loosely bound.", "°C": [200, 300, 400], "forward": {"rev-vdW-DF2_zero_point_change_to_the_top_eV": 0.06, "rev-vdW-DF2_prefactor_over_the_top_at_300_°C_per_s": "7.4e+13", "log10_rate_constant_per_s": {"rev-vdW-DF2": [11.2, 11.7, 12.1], "r²SCAN+rVV10": [10.9, 11.5, 11.8], "optB88-vdW": [11.2, 11.7, 12.0], "RPBE": [13.0, 13.1, 13.1], "range": [2.1, 1.6, 1.3], "range_without_RPBE": [0.3, 0.2, 0.3]}}, "backward": {"rev-vdW-DF2_zero_point_change_to_the_top_eV": 0.01, "rev-vdW-DF2_prefactor_over_the_top_at_300_°C_per_s": "1.4e+12", "log10_rate_constant_per_s": {"rev-vdW-DF2": [8.2, 8.9, 9.4], "r²SCAN+rVV10": [7.9, 8.6, 9.1], "optB88-vdW": [8.6, 9.2, 9.7], "RPBE": [3.7, 5.1, 6.1], "range": [4.9, 4.1, 3.6], "range_without_RPBE": [0.7, 0.6, 0.6]}}}, "in_rev-vdW-DF2": {"apart": {"AlCpCl*": "Al to 4 Al; C to 1 Al (×2); Cl to 1 Al", "Al(Cp)*": "Al to 4 Al", "Cl*": "Cl to 2 Al"}, "along_the_path": {"before": {"eV_against_the_top_on_the_structures_mesh": -0.01, "parting_Al1–Cl12_Å": 2.48, "bonded": "Al to 1 Al; Cl to 1 Al"}, "top": {"eV_against_the_top_on_the_structures_mesh": 0.0, "parting_Al1–Cl12_Å": 2.51, "bonded": "Al to 1 Al; Cl to 1 Al"}, "after": {"eV_against_the_top_on_the_structures_mesh": -0.24, "parting_Al1–Cl12_Å": 4.36, "bonded": "Al to 4 Al; Cl to 1 Al"}}, "at_the_top": {"bonds_to_the_slab_Å": {"Al1–Al(s)": [2.57], "Cl12–Al(s)": [2.35]}, "own_bonds_Å": {"Al1–C2": 2.19, "Al1–C4": 2.32, "C2–C4": 1.43, "Al1–C6": 2.44, "C4–C6": 1.42, "Al1–C8": 2.36, "C6–C8": 1.41, "Al1–C10": 2.21, "C2–C10": 1.43, "C8–C10": 1.43, "Al1–Cl12": 2.51}, "bader_charge_e": -0.73, "bader_charges_e": {"Al1": 0.94, "C2": -0.26, "C4": -0.21, "C6": -0.14, "C8": -0.17, "C10": -0.27, "Cl12": -0.89}, "work_function_eV": {"clean": 3.87, "with_it": 3.58}, "largest_move_of_a_slab_atom_Å": 0.23, "wavenumbers_cm-1": "24 43 44 60 75 93 141 157 187 231 235 436 583 588 774 784 806 834 839 870 881 1000 1005 1051 1057 1116 1246 1340 1344 1416 1424 3116 3134 3139 3145 3157", "structure_Å": "Al1 0.00 0.00 2.49; C2 -0.02 -0.93 4.48; H3 -0.93 -1.44 4.78; C4 1.12 -1.52 3.85; H5 1.21 -2.57 3.57; C6 2.09 -0.50 3.64; H7 3.04 -0.63 3.13; C8 1.56 0.72 4.11; H9 2.04 1.69 4.04; C10 0.25 0.47 4.63; H11 -0.41 1.20 5.08; Cl12 -2.50 0.17 2.48; Al(s) 0.25 0.91 0.10; Al(s) -2.69 -0.01 0.14"}}, "notes": ["In RPBE the top lies below the reactants or the products, so the barrier is only the rise to the higher of those."], "doubts": ["Some of these results are doubtful; see the notes after them."], "notes_on_the_results": {"doubts": ["On a rigid slab the saddle has no imaginary mode, so its lowest one is left out of the rates."]}, "run_times": ["a search for a fragment's poses with the learned potential PET-MAD (102 atoms): 754 s on 16 vCPUs (AMD EPYC).", "a search for a step's saddles with the learned potential PET-MAD (102 atoms): 1,197 s on 16 vCPUs (AMD EPYC).", "rev-vdW-DF2 search for a saddle and its ends in our DFT code, with the learned potential PET-MAD choosing the steps, 2 runs (102 atoms): 519 to 667 s each on 16 vCPUs (AMD EPYC, Intel Xeon).", "rev-vdW-DF2 relaxation of a slab in our DFT code (90 atoms): 31 s on 16 vCPUs (AMD EPYC).", "rev-vdW-DF2 single point on a slab in our DFT code, with a search for lower electronic states, 3 runs (90 to 102 atoms): 22 to 587 s each on 16 vCPUs (AMD EPYC, Intel Xeon).", "r²SCAN+rVV10 single point on a slab in our DFT code, with a search for lower electronic states, 2 runs (90 to 102 atoms): 164 to 209 s each on 16 vCPUs (AMD EPYC, Intel Xeon).", "optB88-vdW single point on a slab in our DFT code, with a search for lower electronic states, 2 runs (90 to 102 atoms): 74 to 123 s each on 16 vCPUs (Intel Xeon).", "RPBE single point on a slab in our DFT code, with a search for lower electronic states, 2 runs (90 to 102 atoms): 38 to 205 s each on 16 vCPUs (AMD EPYC, Intel Xeon).", "searches for saddles and their ends with a learned potential, and not DFT (102 atoms): 22 s on one shared H100.", "rev-vdW-DF2 force constants of an adsorbate by finite differences in our DFT code, 2 runs (102 atoms): 670 to 768 s each on 16 vCPUs (Intel Xeon)."]}